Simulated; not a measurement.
{"formula": "BaCuBr3", "space_group": "P2_1/c", "property": "spin–orbit splittings at the band edges", "method": {"name": "r²SCAN with spin–orbit coupling", "program": "dft", "known_error": "In our tests on 11 semiconductors with no atom heavier than tellurium, r²SCAN's split-off energies were typically 5% under the measured ones (in Carrier and Wei, arXiv:cond-mat/0403409), while its gaps are usually too narrow, and its spin splittings have had only one test against measurement (Sakano et al., arXiv:1205.3005)."}, "notes": ["The bands, and so the gap, were made self-consistent with spin–orbit coupling, with no atom moved.", "The crystal has an inversion, which with time reversal keeps every level twofold, so no band's spins are split.", "The remaining notes are on the crystal's structure and ground state.", "r²SCAN binds monovalent Cu in halides too weakly against divalent Cu and the metal, by 0.3 to 0.5 eV for each Cu atom in our tests against measurement. So it makes the real CuCl, CuBr and CuI unstable, and halides with less Cu too stable.", "r²SCAN+rVV10 puts Cu's and Ag's filled d levels too high, so such a compound's gap is typically 1 to 2 eV too narrow, and can close."], "structure": {"cell": {"a": 6.65, "b": 9.135, "c": 11.766, "beta": 124.46}, "sites": [["Ba", "4e", 0.1816, 0.1139, 0.2572], ["Cu", "4e", 0.0926, 0.6224, 0.0241], ["Br", "4e", 0.0922, 0.1642, 0.9512], ["Br", "4e", 0.3279, 0.6919, 0.9361], ["Br", "4e", 0.3085, 0.0303, 0.7233]], "relaxed_in": "r²SCAN+rVV10", "starting_structure": "a calculated one from the Alexandria database"}, "values": {"r²SCAN_gap_without_the_coupling_eV": 2.91, "r²SCAN_gap_with_the_coupling_eV": 2.9, "valence_top_at": "Γ", "conduction_bottom_at": "Γ", "valence_spin_splitting_meV": 0, "valence_spin_splitting_coefficient_α_eV_Å": 0, "conduction_spin_splitting_meV": 0, "conduction_spin_splitting_coefficient_α_eV_Å": 0}, "ground_state": {"method": "r²SCAN+rVV10", "program": "dft", "energy_above_hull_meV_per_atom": 23, "magnetic_order": "none"}, "notes_on_the_results": {"notes": ["Without the coupling, neither edge is a threefold level that lies clear of the other bands, so no split-off energy is given."]}, "run_times": {"this_property": ["r²SCAN single point (20 atoms, 16 k-points): 8 s on 4 vCPUs (AMD EPYC).", "r²SCAN single point (20 atoms, 72 k-points): 10 s on 16 vCPUs (AMD EPYC).", "r²SCAN single point with band energies (20 atoms, 16 k-points, bands at 56 k-points): 29 s on 16 vCPUs (Intel Xeon).", "r²SCAN single point with band energies (20 atoms, 16 k-points, bands at 5 k-points): 9 s on 4 vCPUs (AMD EPYC).", "r²SCAN+SOC single point with band energies (20 atoms, 16 k-points, with a search for the band edges over many further k-points): 19 s on 16 vCPUs (AMD EPYC).", "Together these used 17 vCPU-minutes."]}}